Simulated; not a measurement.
{"formula": "Li3Ce3TiS8", "space_group": "R-3m", "property": "magnetic ground state among collinear orders", "method": {"name": "r²SCAN", "program": "dft", "known_error": "On compounds of Ce, Yb and the actinides in our tests, it told rightly whether a magnet has a net moment or is an antiferromagnet in 29 of 41, and gave moments to 30 of 43 that have no magnetic order. Its competing phases and elements may have used any of our builds. Put on one zero, their energies agreed within 0.13 meV per atom in nine of ten, but about one magnetic run in fifty ended in another state."}, "notes": ["The moments are spins alone, and a site's is that within a sphere whose radius is about 0.4 of its atom's shortest bond.", "The polarisation is averaged over about 0.1 eV.", "r²SCAN leaves the 4f electron of trivalent Ce at the Fermi level, which can make an insulator a metal. A partly filled 4f shell has several states in r²SCAN, and a calculation can end in one that is up to 0.1 eV per atom above the lowest.", "r²SCAN can give a metal moments that are too large, or that the real one lacks, and can choose the wrong order.", "The moment on Ce is the spin alone, without the orbital moment, which opposes the spin and is usually larger."], "caution": "Some of these results are doubtful; see the notes after them.", "structure": {"cell": {"a": 7.997, "c": 18.3}, "sites": [["Li", "9d", 0.5, 0, 0.5], ["Ce", "9e", 0.5, 0, 0], ["Ti", "3a", 0, 0, 0], ["S", "6c", 0, 0, 0.2463], ["S", "18h", 0.147, 0.853, 0.0786]], "relaxed_in": "r²SCAN", "starting_structure": "a calculated one from the Alexandria database"}, "values": {"magnetic_order": "ferromagnetic", "kind_of_order_is_decided_in_this_method": false, "net_moment_μB_per_formula_unit": 3.0, "magnetisation_T": 0.1, "site_moments_μB": {"Ce": 0.95, "Ti": 0.09}, "spin_polarisation_at_fermi_level_percent": 98, "whole_band_gap_of_the_insulating_spin_eV": 1.79, "list_of_orders": [{"order": "spins opposed in none of the Ce–Ce pairs at 4.00 Å, all at 6.52 Å and none at 6.92 Å", "energy_meV_per_magnetic_atom": -112}, {"order": "spins opposed in 2/3 of the Ce–Ce pairs at 4.00 Å, 2/3 at 6.52 Å and 1/3 at 6.92 Å", "energy_meV_per_magnetic_atom": -111}, {"order": "spins opposed in 2/3 of the Ce–Ce pairs at 4.00 Å, 2/3 at 6.52 Å and 2/3 at 6.92 Å", "energy_meV_per_magnetic_atom": -111}, {"order": "spins opposed in 2/3 of the Ce–Ce pairs at 4.00 Å, 1/3 at 6.52 Å and 1/3 at 6.92 Å", "energy_meV_per_magnetic_atom": -103}, {"order": "parallel spins", "energy_meV_per_magnetic_atom": 0}]}, "ground_state": {"method": "r²SCAN", "program": "dft", "energy_above_hull_meV_per_atom": 61}, "notes_on_the_results": {"notes": ["By their coarse meshes of k-points, the list's energies can be several meV off.", "The magnetic order is undecided, since the states that were compared may fill their orbitals differently. The values are for the one that ends lowest.", "This is the lowest state found from seven collinear starts. The list's distances and energies, per Ce, are from rougher runs with fewer k-points, on the structure relaxed from parallel spins. With the two compared states relaxed and with the full k-points, the best other state lies 111 meV per Ce higher. The list leaves out further states, from −0.4 up.", "In our runs on such 4f spins, the parallel order and the best opposed one mostly lie within a few meV, so a difference this large probably comes from another filling of the 4f orbitals. So the order is in doubt.", "The list's differences are far larger than the final runs', so its states probably have other fillings of the orbitals, and those differences aren't couplings of the spins.", "It is a half-metal, with its gap in the minority spin."]}}